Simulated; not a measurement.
{"formula": "Rb3Ag2PdF9", "space_group": "P-3m1", "property": "relaxed structure and formation energy", "method": {"name": "r²SCAN", "program": "dft", "known_error": "On oxides and halides in our tests, it missed measured formation enthalpies by 0.07 eV per atom and volumes by 1% on average. Its competing phases and elements may have used any of our builds. Put on one zero, their energies agreed within 0.13 meV per atom in nine of ten, but about one magnetic run in fifty ended in another state."}, "notes": ["A learned potential took the relaxation's first steps, and DFT finished it. No distortion of lower symmetry was looked for, except any that an order of spins or orbitals brings, so the crystal may be unstable against one.", "The hull is built from a list of measured and predicted phases of these elements, in the same method. Most of those were relaxed by a learned potential and then loosely by DFT, which in a few left the potential's cell as it was.", "In our tests the cohesive energies of 22 transition metals missed by 0.4 eV per atom on average, and a compound carries its elements' errors in proportion.", "The states at the Fermi level are averaged over about 0.1 eV.", "A label such as Rb1 counts that element's sites, in the structure's order.", "The formation energy is relative to bcc Rb, fcc Ag, fcc Pd (ferromagnetic in r²SCAN, unlike the real metal; the moments lower that metal by about 10 meV per Pd atom) and F₂ molecules.", "Our list of phases has no other structure of this formula, so none was compared.", "Without a U, r²SCAN can turn an insulating oxide or halide with moments into a metal.", "r²SCAN can give a metal moments that are too large, or that the real one lacks, and can choose the wrong order."], "values": {"formation_energy_eV_per_atom": -2.115, "energy_above_hull_meV_per_atom": 0, "cohesive_energy_eV_per_atom": 3.45, "band_gap_eV": 0.0, "states_at_fermi_level_per_eV_per_atom": 0.15, "unenhanced_sommerfeld_coefficient_mJ_per_K2_per_mol_of_atoms": 0.35, "density_g_per_cm3": 5.06, "volume_Å3_per_atom": 16.41, "magnetic_order": "ferrimagnetic", "kind_of_order_is_decided_in_this_method": true, "net_moment_μB_per_formula_unit": 0.0, "dimensions_of_bonding": 3, "is_polar": false, "nearest_neighbours_Å": {"Pd–F": 2.03, "Ag–F": 2.22, "Rb–F": 2.95}, "neighbours": {"Rb1": "12 F (6 at 3.07 and 6 at 3.10 Å) [RbF₁₂ cuboctahedron]", "Rb2": "12 F (3 at 2.95, 6 at 3.08 and 3 at 3.17 Å) [RbF₁₂ cuboctahedron]", "Ag": "6 F (3 at 2.22 and 3 at 2.27 Å) [AgF₆ octahedron]", "Pd": "6 F at 2.03 Å [PdF₆ octahedron]", "F1": "2 Ag at 2.22 Å (180° apart) and 4 Rb (2 at 2.95 and 2 at 3.07 Å)", "F2": "1 Pd at 2.03 Å, 1 Ag at 2.27 Å (Pd–F–Ag 180°) and 4 Rb (2 at 3.08, 1 at 3.10 and 1 at 3.17 Å)"}, "shortest_distances_of_other_pairs_Å": {"Rb–Ag": 3.69, "Rb–Pd": 3.77}, "lowest_mixture_of_other_formulas": [{"formula": "Rb2AgPdF6", "space_group": "Fm-3m", "share_of_atoms": 0.667, "formation_energy_eV_per_atom": -2.135, "structure_is_from": "the Materials Project"}, {"formula": "RbAgF3", "space_group": "I4/mcm", "share_of_atoms": 0.333, "formation_energy_eV_per_atom": -2.067, "structure_is_from": "the Materials Project"}], "energy_above_that_mixture_meV_per_atom": -3}, "structure": {"cell": {"a": 6.144, "c": 7.533}, "sites": [["Rb", "1a", 0, 0, 0], ["Rb", "2d", "1/3", "2/3", 0.3133], ["Ag", "2d", "1/3", "2/3", 0.8232], ["Pd", "1b", 0, 0, 0.5], ["F", "3e", 0.5, 0, 0], ["F", "6i", 0.1572, 0.8428, 0.6533]], "relaxed_in": "r²SCAN", "before_relaxation": {"source": "a calculated one from the Alexandria database", "space_group": "P-3m1", "cell": {"a": 6.269, "c": 7.662}, "sites": [["Rb", "1a", 0, 0, 0], ["Rb", "2d", "1/3", "2/3", 0.3079], ["Ag", "2d", "1/3", "2/3", 0.8221], ["Pd", "1b", 0, 0, 0.5], ["F", "3e", 0.5, 0, 0], ["F", "6i", 0.1557, 0.8443, 0.6526]]}}, "notes_on_the_results": {"notes": ["Through its 6 F, Ag shares corners with 3 Ag (Ag–F–Ag 180°) and 3 Pd. Through its 6 F, Pd shares corners with 6 Ag. That count leaves out Rb.", "The relaxed crystal is itself among the listed phases, one from Alexandria."]}, "run_times": {"relaxation_and_ground_state": ["The learned potential PET-MAD, first guess at the structure, which DFT may not use (15 atoms): 26 s on 4 vCPUs (AMD EPYC).", "r²SCAN single point, 6 runs (15 atoms): from 8 s (100 k-points, light settings) to 32 s (100 k-points, spin-polarised, light settings) on 4 vCPUs (Intel Xeon), summing to 2.1 min.", "r²SCAN single point, 9 runs: from 8 s (30 atoms, 50 k-points, spin-polarised, light settings) to 75 s (30 atoms, 72 k-points, spin-polarised, light settings) on 16 vCPUs, summing to 3.4 min.", "r²SCAN relaxation, 2 runs (15 atoms, 144 k-points): 11 s (5 steps) and 36 s (spin-polarised, 7 steps) on 16 vCPUs (Intel Xeon).", "r²SCAN single point with band energies, 3 runs (15 atoms, 448 k-points, spin-polarised): from 19 s (bands at 12 k-points) to 25 s (bands at 42 k-points) on 16 vCPUs, summing to 65 s.", "Together these used 94 vCPU-minutes."]}}